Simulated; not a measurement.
{"formula": "CrPd15In4", "space_group": "P4/mmm", "property": "orbital make-up of the electronic states", "method": {"name": "r²SCAN, with Löwdin's projections of the states", "program": "our DFT code", "known_error": "In our tests on 61 crystals, our DFT code and VASP agreed within 0.05 eV on a centre and 1 point on a share nine times in ten, but another choice of orbitals often changes a share by 10 to 60% of itself, and typically moves a centre by 0.1 eV, or by 0.3 for an early metal's d and 0.7 for a metal's p."}, "notes": ["Our DFT code projects the states on free atoms' orbitals, made orthogonal by Löwdin's method, and our own script averages over energy, so counts and shares are approximate.", "A shell's centre is the mean energy of the middle 80% of its filled states, over all its element's atoms, and its marks are the means around their 10% and 90% points. Its count includes its share of the bonds, so a formally empty shell has one too.", "Energies are from the Fermi level, and states are counted down to −12 eV, or −17 for Cr 3d, In 5s and In 5p. A shell may have gaps between its marks, so its centre is a mean and needn't be a level. Weight in a distant band can pull a mark far out, and the centre too.", "Densities of states are of both spins, and are converged to about 5%, except beside narrow peaks and in dips. Those at the Fermi level are averaged over about 0.1 eV, so beside a steep edge they take in its tail.", "The rest of the states lies in shells that aren't named, such as most elements' outer s, or in no orbital, as between the atoms. Most metals' empty p shells aren't projected on, so their neighbours' counts and shares take in part of that weight.", "These states are calculated without spin–orbit coupling, which would split In 5p.", "The remaining notes are on the crystal's structure and ground state.", "r²SCAN puts the magnetic metals Cr, Fe and Co too low in energy beside many of their compounds, so one that has been made can seem unstable, most of all where that element is among its competing phases.", "r²SCAN can give a metal moments that are too large, or that the real one lacks, and can choose the wrong order."], "structure": {"cell": {"a": 3.973, "c": 19.93}, "sites": [["Cr", "1a", 0, 0, 0], ["Pd", "1c", 0.5, 0.5, 0], ["Pd", "2e", 0, 0.5, 0.5], ["Pd", "2h", 0.5, 0.5, 0.1949], ["Pd", "2h", 0.5, 0.5, 0.3982], ["Pd", "4i", 0, 0.5, 0.0945], ["Pd", "4i", 0, 0.5, 0.297], ["In", "2g", 0, 0, 0.1973], ["In", "2g", 0, 0, 0.3989]], "relaxed_in": "r²SCAN", "starting_structure": "a calculated one from the Alexandria database"}, "values": {"filled_shells": {"Cr 3d": {"electrons_per_atom": 4.8, "centre_eV": -1.84, "lower_mark_eV": -4.2, "upper_mark_eV": -0.3}, "Pd 4d": {"electrons_per_atom": 9.3, "centre_eV": -2.55, "lower_mark_eV": -4.3, "upper_mark_eV": -0.8}, "In 5s": {"electrons_per_atom": 1.1, "centre_eV": -6.0, "lower_mark_eV": -7.8, "upper_mark_eV": -0.7}, "In 5p": {"electrons_per_atom": 1.9, "centre_eV": -3.65, "lower_mark_eV": -5.7, "upper_mark_eV": -1.2}}, "states_at_the_fermi_level_per_eV_per_atom": 0.74, "mean_states_per_eV_per_atom_in_ranges_from_the_fermi_level": {"−1.5 to 0 eV": 1.35, "−0.3 to 0 eV": 1.08, "0 to 0.3 eV": 0.47, "0 to 1.5 eV": 0.29}, "shares_at_the_fermi_level_percent": {"Pd 4d": 75, "Cr 3d": 8, "In 5s": 4, "In 5p": 4, "the rest": 9}, "states_at_the_fermi_level_per_eV_per_atom_of_its_element": {"Cr 3d": 1.13, "Pd 4d": 0.73, "In 5s": 0.15, "In 5p": 0.15}}, "ground_state": {"method": "r²SCAN", "program": "our DFT code", "energy_above_hull_meV_per_atom": 23, "magnetic_order": "antiferromagnetic"}, "notes_on_the_results": {"notes": ["Within 1.5 eV of the Fermi level the density of states, per eV and atom and averaged over about 0.1 eV, is highest (2.60) at the lower end of that range. Within 1.5 eV of the Fermi level it is lowest (0.19) at +0.95 eV."]}, "run_times": {"this_property": ["Our DFT code, r²SCAN single point with density of states (40 atoms, 7×7×7 k-mesh, 12×12×12 k-mesh for the density of states, spin-polarised): 17 min on 16 vCPUs (Intel Xeon)."]}}